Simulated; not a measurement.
{"material": "amorphous SiO₂/largely crystalline HfO₂ with an oxide layer of 50% W and 50% Zr", "family": "dipole layers between amorphous silica and largely crystalline hafnia", "design": {"dopant": "W", "codopant": "Zr", "share": 50}, "added_cations_1e14_per_cm2": {"W": 3.63, "Zr": 3.63}, "method": "Learned potentials made this structure. NEP89 quenched the two films, and PET-MAD relaxed them, and then, with every mass set to 25 u, melted the middle of the stack at 5000 K, held it at 3200 K for 4.5 ps, cooled it to 1400 K in 9 ps and then to 100 K, and relaxed it. r²SCAN at 500 eV (PAW, Γ point, dipole correction) then relaxed it for up to 12 steps, towards 0.12 eV/Å. Atoms tagged 0 stayed where the potentials put them, and those tagged 2 moved as one body. The undoped stacks' and crystalline oxides' values were calculated beforehand in the DFT code, with the same PAW files. A threshold shift is the vacuum step of a blank, which is the same stack with a layer of HfO₂, less this stack's.", "check_against_measurements": "This method missed its check: for six elements, differences between mean shifts were 0.32 V off, where 0.25 was allowed and predicting no change gives 0.44. That supports a large change's direction, and not its size. The other quantities are unchecked. No measured shift was compared for W. No measured shift was compared for Zr.", "limits": "There is no silicon channel, gate metal or fixed charge, and the layer was put at the interface by hand. The potentials have no explicit long-range electrostatics. PET-MAD's energies favour large dipoles more than r²SCAN's do, so it probably exaggerates differences between layers. The slab's free faces can set its gap. The melt's height is fixed by an assumed volume for each oxide, which the added thickness mostly repeats.", "note": "This is one small glass. Its step scatters from glass to glass by 0.6 to 1.2 V, depending on the layer, so only the mean of many is a prediction. A state's shares are as the DFT code divides it among the atoms, and another division would give other shares.", "zero_of_the_shifts": "The blank only adds HfO₂ to HfO₂, which should shift nothing, yet its vacuum step lies 0.26 ± 0.05 V from that of the stack with no layer, for an unknown cause. So the zero of these shifts is unsure by about that much, and those from the blank were mostly more negative than the measured ones. This layer's mean shift is negative from the blank and positive from the stack with no layer, so the calculation doesn't show which way it moves a threshold.", "threshold_shift_of_all_cells_V": {"mean": -0.053, "standard_error": 0.065, "cells": 128, "mean_from_the_stack_with_no_layer": 0.211}, "r2SCAN": {"vacuum_step_hafnia_less_silica_eV": -1.864, "slab_gap_eV": 0.736, "highest_filled_state_shares": {"O": 0.93, "Si": 0.07, "Hf": 0.0, "W": 0.0, "Zr": 0.0}, "lowest_empty_state_shares": {"O": 0.39, "Si": 0.01, "Hf": 0.02, "W": 0.54, "Zr": 0.05}, "threshold_shift_V": 0.272, "largest_force_left_eV_per_angstrom": 0.118, "dopants": {"W": {"effective_coordination_number": 4.36, "oxygen_bond_angstrom": 1.821, "share_of_its_oxygens_on_Si": 0.17, "share_of_its_oxygens_on_Hf": 0.44}, "Zr": {"effective_coordination_number": 5.19, "oxygen_bond_angstrom": 2.08, "share_of_its_oxygens_on_Si": 0.05, "share_of_its_oxygens_on_Hf": 0.7}}, "Si_O_Si_bridges": 45, "oxygens_on_one_Si": 6, "O_O_bonds": 0}, "structure_from_the_learned_potentials": {"cell_angstrom": [10.5, 10.5, 30.0], "elements": "O O O Si O Si O Si O O O Si Si O Si O Si O O Si O O O Si Si O O O Si Si O Si O Si O Si O Si O Si O O Si O Si O O O O Si O O O O O O O O O O Si O Si O Si O O O O O Si O O O O O Hf O Hf Hf Hf Hf O O O O Hf O O Hf O O Hf O O Hf O O Hf O O O Hf O O O O Hf O Hf Hf O O O Hf O Hf O Hf O Hf O O Hf O O O O O O O O O O Hf Hf O Hf O Hf O O Hf O O O O O O O O O W O O Zr Zr O W O O O O O W O O Zr Zr W O O", "tags": "0001011001011100000101101101110001101010100110110100101011000011010100011111211122112121222222122211211121212212221112121112222121121121221221121111111111111111111111111111", "positions_angstrom": [[5.747, 2.725, 7.672], [1.735, 3.892, 5.703], [0.318, 4.396, 7.85], [6.243, 3.083, 9.188], [6.294, 5.914, 7.532], [4.598, 4.035, 11.567], [1.224, 4.011, 10.236], [0.259, 4.372, 6.222], [9.318, 0.576, 5.441], [7.349, 5.407, 12.63], [5.131, 6.697, 5.436], [9.91, 7.367, 10.871], [0.65, 5.144, 9.26], [10.3, 10.281, 12.406], [8.843, 1.992, 6.102], [10.344, 5.91, 5.819], [7.461, 5.685, 8.634], [9.013, 8.357, 6.081], [1.593, 8.544, 7.805], [7.017, 8.735, 10.814], [6.5, 4.325, 5.481], [5.878, 8.923, 9.644], [4.055, 1.254, 15.052], [5.953, 2.95, 6.083], [1.797, 7.892, 9.271], [6.282, 7.778, 11.98], [3.918, 0.04, 8.668], [9.942, 5.904, 10.086], [0.84, 6.315, 13.363], [4.379, 8.98, 8.995], [9.634, 3.344, 5.612], [9.035, 6.769, 6.283], [1.346, 0.962, 8.474], [1.467, 3.648, 11.793], [5.708, 3.456, 12.579], [6.416, 5.857, 5.902], [0.563, 8.288, 10.214], [2.049, 9.017, 6.323], [6.652, 1.86, 10.178], [10.226, 0.905, 8.505], [6.861, 6.23, 10.035], [4.352, 7.884, 7.775], [3.193, 3.701, 6.431], [1.802, 6.281, 9.055], [6.412, 6.196, 11.57], [0.735, 9.336, 5.465], [3.191, 8.406, 9.963], [4.833, 5.713, 11.753], [9.304, 1.963, 7.671], [7.186, 1.237, 11.581], [8.743, 6.346, 7.856], [9.842, 10.011, 7.778], [0.944, 4.774, 12.838], [4.4, 3.028, 5.518], [8.475, 8.063, 10.57], [3.531, 5.275, 6.912], [5.006, 3.782, 10.011], [3.108, 3.588, 11.95], [7.236, 1.981, 5.766], [2.794, 10.474, 6.43], [9.833, 9.723, 6.178], [7.792, 6.409, 5.328], [10.049, 1.149, 11.697], [8.556, 1.874, 12.109], [3.943, 6.858, 6.538], [9.844, 1.058, 10.051], [7.516, 4.09, 8.951], [10.246, 7.074, 12.427], [2.828, 7.73, 5.725], [3.059, 2.506, 7.553], [2.815, 0.906, 7.783], [7.37, 10.168, 11.353], [9.228, 0.204, 20.574], [2.11, 2.75, 21.021], [4.972, 5.16, 14.423], [9.312, 0.775, 16.154], [0.456, 5.621, 24.242], [7.021, 7.917, 16.071], [5.683, 4.001, 19.457], [0.444, 1.343, 20.554], [2.207, 8.286, 23.137], [7.455, 5.622, 24.242], [5.676, 2.731, 21.017], [2.393, 8.073, 20.941], [7.456, 6.874, 22.658], [2.188, 0.176, 20.423], [9.205, 8.285, 23.14], [5.633, 0.268, 20.41], [7.454, 4.15, 22.854], [5.702, 3.034, 23.144], [0.454, 9.401, 22.854], [9.204, 4.474, 24.669], [7.457, 0.37, 24.248], [7.453, 1.624, 22.666], [1.482, 1.843, 16.323], [0.455, 0.369, 24.248], [5.71, 9.723, 24.669], [2.205, 4.472, 24.671], [0.132, 6.804, 16.844], [9.276, 2.798, 20.849], [7.458, 9.403, 22.851], [0.464, 8.25, 19.334], [7.389, 6.648, 20.598], [3.982, 5.2, 19.184], [5.7, 1.666, 24.62], [7.384, 5.096, 19.119], [2.204, 6.914, 24.609], [9.189, 4.122, 19.208], [5.705, 6.917, 24.612], [3.954, 5.622, 24.24], [2.177, 4.097, 19.37], [3.952, 4.149, 22.852], [9.203, 9.721, 24.672], [9.207, 1.664, 24.62], [2.357, 9.03, 19.008], [9.012, 8.045, 20.914], [7.393, 1.683, 17.025], [2.203, 1.662, 24.623], [0.449, 6.663, 20.581], [5.703, 4.476, 24.666], [3.952, 1.25, 20.606], [5.743, 7.905, 21.045], [7.515, 7.654, 18.738], [2.203, 3.032, 23.147], [0.455, 6.874, 22.657], [3.956, 6.874, 22.656], [2.208, 9.72, 24.667], [6.988, 2.886, 14.976], [9.208, 6.915, 24.614], [0.597, 2.651, 18.917], [2.143, 5.536, 20.791], [0.455, 1.622, 22.665], [8.97, 5.71, 17.3], [4.749, 9.204, 13.901], [9.203, 3.034, 23.146], [4.075, 6.737, 20.616], [3.952, 1.623, 22.664], [5.708, 8.286, 23.138], [5.716, 5.394, 20.913], [3.957, 0.369, 24.247], [3.96, 9.402, 22.853], [9.255, 5.525, 20.714], [7.394, 1.22, 20.44], [0.455, 4.149, 22.855], [9.567, 8.368, 17.15], [2.745, 4.276, 17.272], [0.435, 6.419, 14.93], [5.677, 5.811, 17.336], [5.506, 2.326, 17.177], [6.574, 0.22, 15.621], [0.716, 2.266, 12.065], [3.891, 7.186, 15.582], [6.583, 4.417, 14.141], [0.272, 0.169, 18.437], [3.258, 0.191, 17.998], [4.188, 7.117, 13.744], [3.584, 6.208, 17.292], [3.821, 2.647, 19.12], [10.495, 1.527, 17.219], [2.362, 6.941, 13.169], [7.782, 0.25, 18.442], [7.315, 2.66, 19.001], [3.936, 7.766, 18.838], [7.401, 5.471, 15.339], [7.299, 6.605, 17.115], [1.941, 7.441, 17.433], [6.025, 1.053, 12.812], [3.564, 1.928, 17.117], [9.079, 9.147, 19.005], [5.377, 0.315, 14.34], [0.484, 5.31, 18.828], [9.163, 2.902, 17.357]]}, "structure_after_r2SCAN": {"cell_angstrom": [10.5, 10.5, 30.0], "elements": "O O O Si O Si O Si O O O Si Si O Si O Si O O Si O O O Si Si O O O Si Si O Si O Si O Si O Si O Si O O Si O Si O O O O Si O O O O O O O O O O Si O Si O Si O O O O O Si O O O O O Hf O Hf Hf Hf Hf O O O O Hf O O Hf O O Hf O O Hf O O Hf O O O Hf O O O O Hf O Hf Hf O O O Hf O Hf O Hf O Hf O O Hf O O O O O O O O O O Hf Hf O Hf O Hf O O Hf O O O O O O O O O W O O Zr Zr O W O O O O O W O O Zr Zr W O O", "tags": "0001011001011100000101101101110001101010100110110100101011000011010100011111211122112121222222122211211121212212221112121112222121121121221221121111111111111111111111111111", "positions_angstrom": [[5.747, 2.725, 7.672], [1.735, 3.892, 5.703], [0.318, 4.396, 7.85], [6.201, 3.139, 9.162], [6.294, 5.914, 7.532], [4.436, 4.188, 11.38], [1.025, 4.017, 10.234], [0.259, 4.372, 6.222], [9.318, 0.576, 5.441], [7.191, 5.537, 12.616], [5.131, 6.697, 5.436], [9.836, 7.468, 10.787], [0.581, 5.183, 9.247], [10.201, 10.274, 12.395], [8.843, 1.992, 6.102], [10.344, 5.91, 5.819], [7.461, 5.685, 8.634], [9.013, 8.357, 6.081], [1.593, 8.544, 7.805], [6.986, 8.834, 10.748], [6.5, 4.325, 5.481], [5.87, 8.973, 9.572], [3.725, 1.627, 14.624], [5.953, 2.95, 6.083], [1.79, 7.898, 9.274], [6.205, 7.881, 11.899], [3.918, 0.04, 8.668], [9.88, 5.996, 10.021], [0.673, 6.401, 13.24], [4.364, 8.988, 8.972], [9.634, 3.344, 5.612], [9.035, 6.769, 6.283], [1.346, 0.962, 8.474], [1.318, 3.696, 11.782], [5.548, 3.596, 12.374], [6.416, 5.857, 5.902], [0.555, 8.337, 10.191], [2.049, 9.017, 6.323], [6.578, 1.921, 10.14], [10.226, 0.905, 8.505], [6.864, 6.264, 10.008], [4.352, 7.884, 7.775], [3.193, 3.701, 6.431], [1.782, 6.282, 9.087], [6.321, 6.304, 11.492], [0.735, 9.336, 5.465], [3.198, 8.394, 9.963], [4.717, 5.864, 11.561], [9.304, 1.963, 7.671], [7.165, 1.317, 11.521], [8.743, 6.346, 7.856], [9.842, 10.011, 7.778], [0.774, 4.829, 12.814], [4.4, 3.028, 5.518], [8.419, 8.166, 10.439], [3.531, 5.275, 6.912], [4.913, 3.889, 9.859], [2.972, 3.76, 11.832], [7.236, 1.981, 5.766], [2.794, 10.474, 6.43], [9.833, 9.723, 6.178], [7.792, 6.409, 5.328], [10.014, 1.134, 11.707], [8.524, 1.947, 12.05], [3.943, 6.858, 6.538], [9.839, 1.082, 10.041], [7.516, 4.09, 8.951], [10.038, 7.133, 12.346], [2.828, 7.73, 5.725], [3.059, 2.506, 7.553], [2.815, 0.906, 7.783], [7.319, 10.246, 11.32], [8.837, 0.603, 20.118], [1.718, 3.126, 20.525], [4.705, 5.284, 14.194], [8.896, 1.134, 15.7], [0.068, 6.014, 23.722], [6.687, 7.996, 15.477], [5.292, 4.349, 18.856], [0.043, 1.722, 20.036], [1.819, 8.678, 22.617], [7.067, 6.015, 23.722], [5.277, 3.135, 20.488], [1.956, 8.451, 20.405], [7.068, 7.267, 22.138], [1.794, 0.557, 19.913], [8.817, 8.678, 22.62], [5.228, 0.648, 19.94], [7.065, 4.543, 22.334], [5.314, 3.427, 22.624], [0.066, 9.793, 22.334], [8.816, 4.867, 24.149], [7.068, 0.762, 23.728], [7.065, 2.016, 22.146], [1.086, 2.221, 15.818], [0.067, 0.761, 23.728], [5.322, 10.115, 24.15], [1.817, 4.865, 24.152], [-0.198, 7.353, 16.565], [8.923, 3.209, 20.357], [7.07, 9.796, 22.331], [0.094, 8.533, 18.656], [7.012, 7.017, 20.083], [3.543, 5.572, 18.704], [5.312, 2.059, 24.1], [7.036, 5.441, 18.602], [1.815, 7.307, 24.09], [8.864, 4.526, 18.696], [5.317, 7.31, 24.092], [3.566, 6.014, 23.72], [1.803, 4.462, 18.917], [3.564, 4.541, 22.332], [8.815, 10.113, 24.152], [8.819, 2.057, 24.1], [2.03, 9.421, 18.444], [8.672, 8.441, 20.392], [6.964, 2.043, 16.626], [1.814, 2.055, 24.103], [0.114, 7.068, 20.066], [5.314, 4.869, 24.146], [3.545, 1.626, 20.103], [5.372, 8.283, 20.544], [7.111, 8.035, 18.246], [1.815, 3.424, 22.627], [0.067, 7.266, 22.137], [3.567, 7.267, 22.137], [1.82, 10.112, 24.147], [6.696, 2.889, 14.657], [8.819, 7.308, 24.094], [0.202, 3.066, 18.404], [1.767, 5.897, 20.356], [0.067, 2.014, 22.145], [8.7, 6.172, 16.985], [4.379, 9.487, 13.5], [8.815, 3.426, 22.626], [3.703, 7.11, 20.106], [3.564, 2.015, 22.145], [5.32, 8.678, 22.618], [5.341, 5.784, 20.32], [3.569, 0.762, 23.728], [3.572, 9.794, 22.334], [8.906, 5.931, 20.175], [6.984, 1.592, 19.982], [0.067, 4.541, 22.335], [9.129, 8.879, 16.638], [2.441, 4.557, 16.758], [0.306, 6.605, 14.793], [5.28, 6.121, 16.997], [5.124, 2.904, 16.787], [6.052, 0.38, 15.486], [0.674, 2.278, 12.091], [3.761, 7.486, 15.163], [6.289, 4.504, 13.968], [-0.154, 0.602, 17.978], [2.867, 0.616, 17.492], [3.996, 7.383, 13.331], [3.213, 6.546, 16.802], [3.405, 3.014, 18.639], [10.092, 1.926, 16.706], [2.169, 7.014, 12.885], [7.342, 0.593, 18.038], [6.95, 3.016, 18.542], [3.6, 8.157, 18.36], [7.101, 5.405, 15.302], [6.94, 6.853, 16.709], [1.708, 7.947, 16.86], [5.933, 1.209, 12.66], [3.159, 2.401, 16.606], [8.667, 9.554, 18.499], [5.026, 0.551, 14.072], [0.218, 5.74, 18.33], [8.753, 3.282, 16.869]]}, "run_times": ["melt and quench of 2 cells with the learned potential PET-MAD, 64 runs (172 atoms): 2,809 to 6,011 s each on 4 vCPUs (AMD EPYC, Intel Xeon).", "r²SCAN relaxation, 128 runs (172 atoms): 131 to 934 s each on 16 vCPUs (AMD EPYC, Intel Xeon).", "HSE06 single point, 4 runs (172 atoms): 763 to 1,164 s each on 16 vCPUs (Intel Xeon)."]}